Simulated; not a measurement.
{"formula": "PbFeCr2F8", "space_group": "P-1", "property": "effective masses", "method": {"name": "r²SCAN+U without spin–orbit coupling or phonons, as the bare bands' conductivity masses, averaged over each edge's carriers at 300 K", "program": "The DFT code and BoltzTraP2 26.3.1"}, "notes": ["A carrier's mass is the harmonic mean over directions.", "The distance to the next band is the least at one k-point, among the states within 0.1 eV of the edge.", "A density-of-states mass is that of one band with both spins which would hold as many carriers.", "Spin–orbit coupling on its heavy atoms can change the masses markedly.", "The moments are held in their order, which a real crystal may have lost at 300 K. Another order, even of nearly the same energy, can halve or double a heavy mass.", "Values are capped at 50 mₑ. A heavier mass is only rough, and the interpolation's noise can make it far too light.", "These masses can depend strongly on the U, and with the same U two codes differed by a quarter in one of our tests. Real carriers in such a crystal may hop as small polarons, which are left out.", "Coordinates of k are in the reciprocal axes of the conventional cell.", "The remaining notes are on the crystal's structure and ground state.", "In our tests on five chlorides and bromides, the gap in r²SCAN with a U was up to 1.5 eV too narrow. We have tested no fluoride, whose gap may be several eV too narrow.", "With spin–orbit coupling a gap in r²SCAN+U is usually too narrow, so it needn't be nearer the real one than the gap without.", "r²SCAN+U can choose the wrong magnetic order, or give one to a crystal that really has none."], "caution": "Some of these results are doubtful; see the notes after them.", "structure": {"cell": {"a": 4.429, "b": 5.032, "c": 7.584, "alpha": 84.54, "beta": 90.97, "gamma": 86.9}, "sites": [["Pb", "1a", 0, 0, 0], ["Fe", "1b", 0, 0, 0.5], ["Cr", "2i", 0.477, 0.4959, 0.2768], ["F", "2i", 0.1379, 0.7593, 0.3005], ["F", "2i", 0.1739, 0.7626, 0.7355], ["F", "2i", 0.3374, 0.259, 0.4798], ["F", "2i", 0.4304, 0.2719, 0.9354]], "relaxed_in": "r²SCAN+U (U = 2.5 eV on Fe and 1 eV on Cr)", "starting_structure": "a calculated one from the Alexandria database"}, "values": {"electron_mass_mₑ": 0.88, "electron_masses_by_direction_mₑ": {"at 11° from b": 0.71, "at 5° from a": 0.79, "at 8° from the normal to the ab plane": 1.4}, "electron_density_of_states_mass_mₑ": 0.56, "effective_density_of_conduction_states_at_300_K_per_cm3": 1e+19, "conduction_bottom_at": "zone-boundary point k = (0, 0.5, 0)", "distance_to_the_next_conduction_band_of_its_spin_eV": 1.86, "distance_to_the_conduction_bottom_of_the_other_spin_eV": 0.15, "hole_mass_mₑ": 21, "hole_masses_by_direction_mₑ": {"at 13° from [011]": 11, "at 24° from [11−1]": 27, "at 14° from [1−10]": "over 50"}, "hole_density_of_states_mass_mₑ": 16, "effective_density_of_valence_states_at_300_K_per_cm3": 1.6e+21, "valence_top_at": "near k = (0.4, 0.43, −0.11)", "distance_to_the_next_valence_band_of_its_spin_eV": 0.03, "distance_to_the_valence_top_of_the_other_spin_eV": 2.32}, "ground_state": {"method": "r²SCAN+U", "program": "dft", "energy_above_hull_meV_per_atom": 93, "magnetic_order": "ferrimagnetic", "kind_of_order_is_decided_in_this_method": false}, "notes_on_the_results": {"notes": ["Holes, whose edge lies at a point near k = (0.4, 0.43, −0.11): 11.1 mₑ at 13° from [011], 27.1 at 24° from [11−1] and 61 at 14° from [1−10], with a harmonic mean of 21.0. Their density-of-states mass, that of one band with both spins which would hold as many carriers as all their valleys do, is 16.0 mₑ. At the edge's own wavevector, the next band of its spin lies 0.24 eV lower. Among the states within 0.1 eV of the edge, that vertical distance falls to about 0.03 eV. The other spin's edge lies about 2.32 eV lower.", "HSE06 puts the valence top at zone-boundary point k = (0.5, 0.5, 0), so the holes' masses may differ from these.", "The remaining notes are on the crystal's structure and ground state.", "The crystal's relaxation moved far from the starting structure.", "The lowest calculated mixture of competing phases rests on the fitted energy of Fe, with which that metal's compounds are usually off by 0.1 eV for each of its atoms, and seldom by over 0.3. Alloys and other metal-rich compounds of Fe are left out in r²SCAN+U, and one of them might lower the mixture.", "The magnetic order is undecided, since the lowest states are too close to rank with confidence.", "The gap depends on the order: in r²SCAN+U and on the same k-points, another state, with opposed spins and no net moment, has a gap that is 0.14 eV wider."], "on_the_method": {"known_error": "We have no test on magnets or on bands as narrow as its holes', whose masses depend strongly on the functional and the U, and whose real carriers often hop as small polarons."}}, "run_times": {"this_property": ["r²SCAN+U single point with band energies, 6 runs (12 atoms, 240 k-points, spin-polarised): from 13 s (bands at 1 k-point) to 30 s (bands at 300 k-points) on 16 vCPUs (AMD EPYC), summing to 2.2 min.", "BoltzTraP2, band interpolation and Boltzmann transport (12 atoms, 5 bands, 687 irreducible k-points): 14 s on 4 vCPUs (AMD EPYC).", "Together these used 36 vCPU-minutes."]}}